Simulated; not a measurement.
{"formula": "Na2Al2As3", "space_group": "P2_1/c", "property": "refractive index and optical absorption", "method": {"name": "r²SCAN by independent particles, moved to HSE06's gap, without excitons, local fields, phonons or spin–orbit coupling", "program": "dft", "known_error": "In our tests on 54 crystals with direct gaps over 1.2 eV, it missed the refractive index measured below the gap by 3% on average, while Abbe numbers were about a quarter too high, and absorption near the edge was often only half the measured."}, "notes": ["Local fields, which are strong in a molecule or a molecular ion, would lower the index most along its bonds, and can halve the birefringence.", "The onsets share the error of HSE06's gap. In our tests on 150 semiconductors to which it gave 1 to 4 eV, HSE06 missed the measured gap by 0.3 eV on average, and was up to about 1 eV too narrow in ionic ones.", "Coordinates of k are in the reciprocal axes of the conventional cell.", "The remaining notes are on the crystal's structure and ground state.", "The gap in r²SCAN is typically 20 to 30% too narrow, by our tests."], "caution": "Some of these results are doubtful; see the notes after them.", "structure": {"cell": {"a": 13.119, "b": 6.731, "c": 14.413, "beta": 89.67}, "sites": [["Na", "4e", 0.067, 0.103, 0.0842], ["Na", "4e", 0.1498, 0.5901, 0.0193], ["Na", "4e", 0.3611, 0.0565, 0.0094], ["Na", "4e", 0.4131, 0.5486, 0.1068], ["Al", "4e", 0.0888, 0.7367, 0.2593], ["Al", "4e", 0.1842, 0.2139, 0.3348], ["Al", "4e", 0.3103, 0.7371, 0.3275], ["Al", "4e", 0.4066, 0.2039, 0.27], ["As", "4e", 0.021, 0.0316, 0.3423], ["As", "4e", 0.1603, 0.5502, 0.3951], ["As", "4e", 0.2463, 0.6618, 0.6701], ["As", "4e", 0.2505, 0.2102, 0.1744], ["As", "4e", 0.3378, 0.0462, 0.4132], ["As", "4e", 0.4652, 0.5309, 0.3257]], "relaxed_in": "r²SCAN", "starting_structure": "a measured one from the Crystallography Open Database"}, "values": {"refractive_index_at_long_wavelengths": 2.8, "electronic_permittivity": 7.82, "refractive_index_at_589_nm": 3.18, "refractive_index_at_589_nm_by_polarisation": {"nearly perpendicular to the ab plane": 3.04, "at 6° from a": 3.19, "along b": 3.32}, "birefringence_at_long_wavelengths": 0.228, "birefringence_at_589_nm": 0.284, "abbe_number": null, "onset_of_direct_absorption_at_1_per_μm_eV": 1.96, "onset_above_band_gap_eV": 0.13, "onset_of_direct_absorption_at_10_per_μm_eV": 2.88, "direct_absorption_at_589_nm_per_μm": 2.1, "efficiency_of_an_ideal_solar_cell_0.5_μm_thick_by_direct_absorption_percent": 21.6}, "ground_state": {"method": "r²SCAN", "program": "dft", "energy_above_hull_meV_per_atom": 0, "magnetic_order": "none"}, "notes_on_the_results": {"notes": ["Every transition is moved up by 0.33 eV, which makes the least direct gap 1.86 eV, as in HSE06. The band gap in HSE06 is 1.83 eV, and without phonons nothing is absorbed between the two.", "The transition across r²SCAN's least direct gap, at a point near k = (0.01, 0.47, 0.01), is weak: its Kane energy 2|p|²/m is 0.31 eV, as a mean over polarisations. That is summed over the 2 transitions within about 0.03 eV of the lowest. The first transition at that point whose mean Kane energy is 1 eV or more lies 1.21 eV higher.", "Some polarisation reaches 1 per μm at 1.89 eV, and at 2.16 eV all of them do, a spread of 0.27 eV. The first polarisation lies at 19° from a and the last along b, 90° apart.", "Up to 9 eV, the mean ε₂, smoothed by 0.1 eV, has a peak of 16 at 4.5 eV.", "Light of 589 nm lies above the direct gap, so the index there is the real part of a complex one, which we haven't tested and which can change fast with the wavelength. The mean index rises by 0.1950 from 656 to 486 nm, for an Abbe number of 11.2, which doesn't count, since the crystal absorbs at or near those wavelengths.", "Sunlight (AM1.5G) offers 18.8 mA/cm² above the band gap of 1.83 eV, of which a film 500 nm thick on a mirror, with no reflection at its front, absorbs 15.4. With only the radiative loss of a perfect absorber with that gap, a film's efficiency would be 21.6%."]}, "run_times": {"this_property": ["HSE06 single point with band energies (56 atoms, 4 k-points, bands at 8 k-points): 91 s on 32 vCPUs (Intel Xeon).", "r²SCAN single point with independent-particle optics (56 atoms, 18 k-points, 511 bands, k·p interpolation between the k-points): 3.0 min on 16 vCPUs (Intel Xeon).", "r²SCAN single point with independent-particle optics (56 atoms, 18 k-points, 1 k-point for the optics, 93 empty bands): 84 s on 16 vCPUs (Intel Xeon).", "Together these used 2.0 vCPU-hours."]}}